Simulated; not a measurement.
{"formula": "I", "space_group": "Cmce", "property": "the electronic and static permittivities, Born charges and optical vibrations at Γ", "method": {"name": "the dielectric response, starting from the crystal as relaxed in RPBE", "program": "our DFT code", "run_in": "RPBE", "as_run": ["Our DFT code calculated the response to a field and the vibrations at Γ by perturbation theory in RPBE, for the relaxed crystal."], "by_quantity": ["birefringence: RPBE, of the electrons alone, at long wavelengths; in size", "refractive index: RPBE, of the electrons alone, at long wavelengths"], "in_general": "Perturbation theory gives the electronic permittivity and, except in most magnets, the Born charges. Where it can't take the ground state's functional, another stands in. Harmonic vibrations give the ions' part. Against measurements, r²SCAN's electronic permittivity was typically 5% off (HSE06's 2%), at worst 31% high or 66% low, and the top frequency 3%. Across 120 crystals, r²SCAN's static permittivity was typically 4% off below 20, and 21% above. Our DFT code gives the electrons' response and force constants. A repeat uses VASP. Our own scripts take slopes where runs give only forces or Berry phases, impose symmetry and sum rules, find the modes, and apply Gonze and Lee's formulas.", "caveats": ["In our tests r²SCAN's ε∞ was 7% above measurement in GaAs, but 29% in Cu₂O, whose band edge has d states."]}, "notes": ["Our DFT code calculated the response to a field and the vibrations at Γ by perturbation theory in RPBE, for the relaxed crystal."], "caution": "Some of these results are doubtful; see the notes after them.", "structure": {"cell": {"a": 10.99, "b": 5.023, "c": 9.945}, "sites": [["I", "8f", 0, 0.142, 0.1204]], "relaxed_in": "RPBE", "starting_structure": "a measured one from the Crystallography Open Database"}, "values": {"electronic_permittivity": 5.6, "static_permittivity": null, "refractive_index": 2.367, "birefringence": 1.752, "lowest_optical_vibration_at_Γ_in_cm⁻¹": -41, "highest_vibration_at_Γ_without_the_longitudinal_shift_in_cm⁻¹": 169, "highest_vibration_at_Γ_with_the_longitudinal_shift_in_cm⁻¹": 169}, "notes_on_the_results": {"notes": ["Electronic permittivity ε∞, with the ions held: 1.87 along a, 5.19 along b and 9.74 along c, with a mean of 5.60. Well below the gap and above the vibrations, the mean gives a refractive index of 2.367, and the birefringence is 1.752. In RPBE, whose gaps are usually too narrow, the least direct gap is only 1.22 eV, so the index and the figures that follow from it may be too large. In our tests r²SCAN's ε∞ was 7% above measurement in GaAs, but 29% in Cu₂O, whose band edge has d states.", "Born charges in e, as means over directions: I 0.00 (principal values −1.68, 0.00 and +1.68).", "The static permittivity is too unsure to count as a result. A vibration at Γ is imaginary, at 41i cm⁻¹, so in RPBE the crystal would distort, unless zero-point motion or heat holds it. The ions' response holds only at a minimum. Moving the atoms along the vibration at 41i cm⁻¹ would lower the space group to Cmc2_1. From the electrons and the real vibrations alone, the static permittivity would be 1.87 along a, 9.03 along b and 9.74 along c, with a mean of 6.88.", "Optical vibrations at Γ, without the longitudinal shift, in cm⁻¹: 41i*, 22, 27, 45*, 49, 56, 63, 156, 169. Those marked * are infrared-active. With the field that a long polar wave brings, the polar vibrations reach 59 cm⁻¹ at most, so the highest frequency is still the 169 of one that isn't polar."], "on_the_method": {"caveats": ["In RPBE, whose gaps are usually too narrow, the least direct gap is only 1.22 eV, so the index and the figures that follow from it may be too large.", "The static permittivity is too unsure to count as a result. A vibration at Γ is imaginary, at 41i cm⁻¹, so in RPBE the crystal would distort, unless zero-point motion or heat holds it.", "Its layers, chains or molecules are all but unbound in this functional, so its volume probably depends on where the relaxation stopped."]}}, "run_times": {"this_calculation": ["Our DFT code, RPBE DFPT Γ-point phonons, permittivity and Born charges with their ground state (4 atoms, 108 k-points, 720-point k-mesh for the field's response in a reduced basis): 2.9 min on 16 vCPUs (AMD EPYC)."]}}